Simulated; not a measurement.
{"formula": "YPd8Ga4", "space_group": "I4/mmm", "property": "plasma frequency and Fermi velocity", "method": {"name": "r²SCAN", "program": "The DFT code and BoltzTraP2 26.3.1", "known_error": "In our tests on 28 metals, its plasma frequencies missed the measured ones by 13% in the median and were mostly too high, most of all in the magnets Fe and FeSn, at 1.7 and 2.6 times the measured."}, "notes": ["BoltzTraP2 interpolated the bands from 714 irreducible k-points. The sums over the Fermi surface are at 300 K, without spin–orbit coupling. The plasma frequency is Drude's, unscreened. All electrons are taken to have one mean free path λ, which isn't calculated. Correlations that make electrons heavier are left out."], "values": {"plasma_frequency_eV": 4.63, "rms_fermi_velocity_1e5_m_per_s": 5.57, "resistivity_times_mean_free_path_1e-16_ohm_m2": 13.8, "lowest_plasma_frequency_eV": 4.62, "highest_plasma_frequency_eV": 4.64, "resistivity_times_mean_free_path_along_best_axis_1e-16_ohm_m2": 12.6, "resistivity_times_mean_free_path_along_worst_axis_1e-16_ohm_m2": 14.4}, "structure": {"cell": {"a": 8.777, "c": 5.314}, "sites": [["Y", "2a", 0, 0, 0], ["Pd", "8i", 0.3367, 0, 0], ["Pd", "8j", 0.2777, 0.5, 0], ["Ga", "8f", 0.25, 0.25, 0.25]], "relaxed_in": "r²SCAN", "starting_structure": "a calculated one from the Alexandria database"}, "ground_state": {"method": "r²SCAN", "program": "dft", "energy_above_hull_meV_per_atom": 58, "magnetic_order": "none"}, "notes_on_the_results": {"notes": ["The plasma frequency is 4.62 eV in the ab plane and 4.64 along c, with a root mean square of 4.63. On their own k-mesh, these sums have 0.42 states per eV and atom at the Fermi level.", "The resistivity times λ is 14.4 × 10⁻¹⁶ Ω m² in the ab plane and 12.6 along c, with a harmonic mean of 13.8."]}, "run_times": {"this_property": ["r²SCAN single point with band energies (13 atoms, 256 k-points, bands at 46 k-points): 38 s on 4 vCPUs (Intel Xeon).", "r²SCAN single point with band energies, 6 runs (13 atoms, 256 k-points): from 9 s (bands at 120 k-points) to 57 s (bands at 320 k-points) on 16 vCPUs, summing to 3.1 min.", "BoltzTraP2, band interpolation and Boltzmann transport, 4 runs (13 atoms): from 7 s (6 bands, 46 irreducible k-points) to 11 s (7 bands, 714 irreducible k-points) on 4 vCPUs (AMD EPYC), summing to 33 s.", "Together these used 54 vCPU-minutes."]}}